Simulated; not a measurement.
{"formula": "CrPd6Au", "space_group": "P4/mmm", "property": "Mössbauer parameters", "of": {"nucleus": "197Au"}, "method": {"name": "r²SCAN", "program": "dft", "known_error": "Those of linear gold(I) were 11 to 38% too small, and those of square-planar gold(III) up to 1.9 mm/s off, most of all where the measured one is near zero. These runs use the DFT code's usual PAW data, as the ground state did."}, "notes": ["The hyperfine field rests on the calculated magnetic order, leaves out its orbital and dipolar parts, which can be as large, and isn't given as a value. It has hardly been tested at this nucleus, and may be several times off.", "Spin–orbit coupling is left out, which can move the gradients at and beside Au. In our tests it moved some heavy elements' by next to nothing, and Bi's in Bi₂Se₃ by over half.", "The gradients are those of the magnetic state, whose order, uneven filling of the orbitals or slight distortion can give a site a gradient or an asymmetry that the structure's symmetry forbids.", "The remaining notes are on the crystal's structure and ground state.", "r²SCAN can give a metal moments that are too large, or that the real one lacks, and can choose the wrong order."], "values": {"sites": {"Au": {"isomer_shift_mm_per_s": null, "quadrupole_splitting_mm_per_s": 0.25, "Vzz_1e21_V_per_m2": 2.34, "asymmetry": 0, "Vzz_axis": "along c", "contact_hyperfine_field_T": null}}}, "structure": {"cell": {"a": 3.926, "c": 7.845}, "sites": [["Cr", "1a", 0, 0, 0], ["Pd", "1c", 0.5, 0.5, 0], ["Pd", "1d", 0.5, 0.5, 0.5], ["Pd", "4i", 0, 0.5, 0.2409], ["Au", "1b", 0, 0, 0.5]], "relaxed_in": "r²SCAN", "starting_structure": "a calculated one from the Alexandria database"}, "ground_state": {"method": "r²SCAN", "program": "dft", "energy_above_hull_meV_per_atom": 0, "magnetic_order": "antiferromagnetic"}, "notes_on_the_results": {"notes": ["The parameters are for atoms at rest. Velocities are for the γ ray of 77.3 keV. The splitting has the sign of eQVzz, for the ground level's tabulated quadrupole moment Q of +547 mb (Stone, IAEA, INDC(NDS)-0833, 2021).", "At Au the isomer shift comes out as +1.38 mm/s.", "At Au the calculation gives a contact hyperfine field of zero.", "By Löwdin's projections in the DFT code, Au's d orbitals hold 9.72 electrons, and dxy + dx²−y² − (dxz + dyz)/2 − dz² is 0.00, with z along the axis of Vzz. These counts move charge from anions to cations, so they compare only between sites with like neighbours, and to about 0.03 electron. A positive imbalance makes Vzz more positive, but uneven p orbitals, which aren't counted, often outweigh it.", "The isomer shift is against a source in Pt, from the density at the nucleus by a straight line that is fitted to the measured shifts of 12 sites. It misses those by nearly a fifth of their range, so the shift isn't given as a value."]}, "run_times": {"this_property": ["r²SCAN single point with electric field gradients (16 atoms, 800 k-points, spin-polarised): 82 s on 16 vCPUs (Intel Xeon).", "r²SCAN single point with electric field gradients on a coarser k-mesh as a check (16 atoms, 392 k-points, spin-polarised): 3.9 min on 4 vCPUs (Intel Xeon).", "r²SCAN single point (16 atoms, 392 k-points, spin-polarised): 44 s on 16 vCPUs (AMD EPYC).", "Together these used 49 vCPU-minutes."]}}